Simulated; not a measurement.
{"formula": "Gd2O2Se", "space_group": "P6_3/mmc", "property": "refractive index and optical absorption", "method": {"name": "r²SCAN by independent particles, moved to HSE06's gap, without excitons, local fields, phonons or spin–orbit coupling", "program": "dft", "known_error": "We have no test on magnets, and in our tests on 54 other crystals with direct gaps over 1.2 eV, it missed the refractive index measured below the gap by 3% on average."}, "notes": ["In a magnet one shift for all transitions is crude, and those within an ion's own shell, which colour many such crystals, are missing. r²SCAN misplaces the f levels of Gd, so the transitions from or to them are unreliable.", "The onsets share the error of HSE06's gap. In our tests on 150 semiconductors to which it gave 1 to 4 eV, HSE06 missed the measured gap by 0.3 eV on average, and was up to about 1 eV too narrow in ionic ones.", "The remaining notes are on the crystal's structure and ground state.", "The gap in r²SCAN is typically 20 to 30% too narrow, by our tests.", "r²SCAN can choose the wrong magnetic order, or give one to a crystal that really has none."], "caution": "Some of these results are doubtful; see the notes after them.", "values": {"refractive_index_at_long_wavelengths": 2.27, "electronic_permittivity": 5.15, "refractive_index_at_589_nm": 2.35, "refractive_index_at_589_nm_by_polarisation": {"across c": 2.33, "along c": 2.38}, "birefringence_at_long_wavelengths": 0.05, "birefringence_at_589_nm": 0.054, "abbe_number": 22, "onset_of_direct_absorption_at_1_per_μm_eV": 3.62, "onset_above_band_gap_eV": 0.53, "onset_of_direct_absorption_at_10_per_μm_eV": 4.29, "direct_absorption_at_589_nm_per_μm": 0, "efficiency_of_an_ideal_solar_cell_0.5_μm_thick_by_direct_absorption_percent": 0.9}, "structure": {"cell": {"a": 3.883, "c": 13.855}, "sites": [["Gd", "4f", "1/3", "2/3", 0.1045], ["O", "4f", "1/3", "2/3", 0.5627], ["Se", "2b", 0, 0, 0.25]], "relaxed_in": "r²SCAN", "starting_structure": "a calculated one from the Alexandria database"}, "ground_state": {"method": "r²SCAN", "program": "dft", "energy_above_hull_meV_per_atom": 5, "magnetic_order": "antiferromagnetic"}, "notes_on_the_results": {"notes": ["Every transition is moved up by 0.78 eV, which makes the least direct gap 3.12 eV, as in HSE06. The band gap in HSE06 is 3.08 eV, and without phonons nothing is absorbed between the two.", "The transition across r²SCAN's least direct gap is forbidden or nearly so: its Kane energy 2|p|²/m is under 0.01 eV. The first transition at that point whose mean Kane energy is 1 eV or more lies 0.94 eV higher.", "Direct absorption that is under 1 per μm, but can still matter in a thick piece, begins at the least direct gap of 3.12 eV.", "Some polarisation reaches 1 per μm at 3.51 eV, and at 3.76 eV all of them do, a spread of 0.25 eV. By axis, it is first reached at 3.59 eV across c and 3.76 eV along c.", "Up to 10 eV, the mean ε₂, smoothed by 0.1 eV, has peaks of 5.0 at 5.6 eV and 8.5 at 7.0 eV.", "Sunlight (AM1.5G) offers 1.4 mA/cm² above the band gap of 3.08 eV, of which a film 500 nm thick on a mirror, with no reflection at its front, absorbs 0.4. With only the radiative loss of a perfect absorber with that gap, a film's efficiency would be 0.9%.", "The order of its spins splits polarisations that the given structure makes alike, so the spread of the onsets is unsure, and the birefringence may owe something to that order.", "The remaining notes are on the crystal's structure and ground state.", "The crystal lies 5 meV per atom above another structure of this formula, a measured one (COD 2310835) in space group P-3m1."]}, "run_times": {"this_property": ["HSE06 single point with band energies (20 atoms, 30 k-points, bands at 5 k-points, spin-polarised): 1.8 min on 16 vCPUs (Intel Xeon).", "r²SCAN single point with independent-particle optics (20 atoms, 150 k-points, 296 bands, k·p interpolation between the k-points, spin-polarised): 86 s on 16 vCPUs (AMD EPYC).", "r²SCAN single point with independent-particle optics (20 atoms, 150 k-points, 1 k-point for the optics, 127 empty bands, spin-polarised): 55 s on 16 vCPUs (Intel Xeon).", "Together these used 66 vCPU-minutes."]}}